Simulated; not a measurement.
{"formula": "Rb2AmO4", "space_group": "I4/mmm", "property": "relaxed structure and formation energy", "method": {"name": "r²SCAN", "program": "dft", "known_error": "On compounds of Pa to Cm in our tests, with or without rVV10, it missed over 50 measured formation enthalpies by 0.07 to 0.08 eV per atom and 147 volumes by 2.2% on average."}, "notes": ["DFT took every step of the relaxation. No distortion of lower symmetry was looked for, except any that an order of spins or orbitals brings, so the crystal may be unstable against one.", "The values with spin–orbit coupling rest on a further run, with no atom moved and the spins started along c. All the others leave it out. With Pa to Cm we haven't tested the coupling's effect on the formation energy against measurement, and it can differ much between functionals and between programs.", "The hull is built from a list of measured and predicted phases of these elements, in the same method. Most of those were relaxed by a learned potential and then loosely by DFT, which in a few left the potential's cell as it was.", "In our tests the cohesive energies of Th to Cm missed by up to 1 eV per atom.", "The density takes Am's mass number as 243.", "A label such as O1 counts that element's sites, in the structure's order.", "The formation energy is relative to bcc Rb, distorted double hcp Am (antiferromagnetic in r²SCAN, unlike the real metal) and O₂ molecules.", "Nearly all the compounds of Am from which the hull is built are copies of like elements' compounds, so a missing competing phase is likelier than usual.", "A partly filled 5f shell has several states in r²SCAN, and a calculation can end in one that is up to 0.1 eV per atom above the lowest, with another gap and another ranking of the magnetic orders. In our tests against measurement, r²SCAN bound trivalent americium too weakly, by about 0.8 eV for each Am atom, and tetravalent by 0.4. So it can make americium divalent where it really isn't.", "The moments on americium are the spins alone, without the orbital moment, which opposes the spin and is usually as large or larger. The real moments on americium, and their order, may be quite different, or they may vanish.", "Americium has no stable isotope, so this crystal is radioactive.", "Its gap is called direct or indirect in the zone of the magnetic cell, which is twice as large as the crystal's primitive cell and folds its bands. r²SCAN puts the filled 5f levels of americium too high and the empty ones too low, so the real gap may be much wider than r²SCAN's, as it was by 1.5 to 2 eV in our tests of three dioxides.", "r²SCAN can choose the wrong magnetic order, or give one to a crystal that really has none."], "caution": "Some of these results are doubtful; see the notes after them.", "structure": {"cell": {"a": 4.356, "c": 13.706}, "sites": [["Rb", "4e", 0, 0, 0.3522], ["Am", "2a", 0, 0, 0], ["O", "4c", 0, 0.5, 0], ["O", "4e", 0, 0, 0.1372]], "relaxed_in": "r²SCAN", "before_relaxation": {"source": "a guess, made by putting other elements into another crystal's structure, with its cell estimated from like compounds, by learned potentials and a fit to DFT's volumes", "left_out_as_compressed": true, "compared_with": "the relaxed cell, which is over 3% larger"}}, "values": {"formation_energy_eV_per_atom": -2.122, "energy_above_hull_meV_per_atom": 0, "cohesive_energy_eV_per_atom": 4.29, "band_gap_eV": 0.33, "gap_is_direct": false, "least_direct_gap_eV": 0.72, "density_g_per_cm3": 6.1, "volume_Å3_per_atom": 18.58, "magnetic_order": "antiferromagnetic", "kind_of_order_is_decided_in_this_method": true, "net_moment_μB_per_formula_unit": 0.0, "formation_energy_with_spin_orbit_eV_per_atom": -2.233, "band_gap_with_spin_orbit_eV": 0.31, "dimensions_of_bonding": 3, "is_polar": false, "nearest_neighbours_Å": {"Am–O": 1.88, "Rb–O": 2.95}, "neighbours": {"Rb": "9 O (1 at 2.95, 4 at 2.97 and 4 at 3.08 Å)", "Am": "6 O (2 at 1.88 and 4 at 2.18 Å, the nearest two 180° apart) [AmO₆ octahedron, uneven bonds]", "O1": "2 Am at 2.18 Å (180° apart) and 4 Rb at 2.97 Å", "O2": "1 Am at 1.88 Å and 5 Rb (1 at 2.95 and 4 at 3.08 Å)"}, "shortest_distances_of_other_pairs_Å": {"Rb–Am": 3.69}, "lowest_mixture_of_other_formulas": [{"formula": "Rb4AmO6", "space_group": "R-3c", "share_of_atoms": 0.524, "formation_energy_eV_per_atom": -1.769, "structure_is_by_analogy": true}, {"formula": "RbAmO3", "space_group": "Pm-3m", "share_of_atoms": 0.476, "formation_energy_eV_per_atom": -2.395, "structure_is_by_analogy": true}], "energy_above_that_mixture_meV_per_atom": -55}, "notes_on_the_results": {"notes": ["One compound that might be among its lowest competing phases, Rb₈Am₉O₃₁ (structure by analogy, space group Pbcn, with 192 atoms in its primitive cell), went uncalculated, so the energy above the hull may be too low.", "Through its 6 O, Am shares corners with 4 Am (Am–O–Am 180°). That count leaves out Rb.", "Another structure of this formula, one built by analogy with a form of Na₂UO₄, in space group Pbam, lies 19 meV per atom above the crystal.", "The relaxed crystal is itself among the listed phases, one built by analogy with a form of Rb₂PuO₄."]}, "run_times": {"relaxation_and_ground_state": ["r²SCAN single point, 9 runs (spin-polarised): from 6 s (7 atoms, 147 k-points, light settings) to 59 s (7 atoms, 800 k-points) on 4 vCPUs, summing to 3.2 min.", "r²SCAN single point, 6 runs (14 atoms, spin-polarised): from 7 s (100 k-points, light settings) to 42 s (128 k-points, light settings) on 16 vCPUs, summing to 2.2 min.", "r²SCAN relaxation, 2 runs (spin-polarised): 30 s (14 atoms, 80 k-points, 6 steps) and 51 s (7 atoms, 400 k-points, 7 steps) on 16 vCPUs.", "r²SCAN single point with band energies, 3 runs (14 atoms, spin-polarised): from 8 s (60 k-points, bands at 11 k-points) to 29 s (144 k-points, bands at 41 k-points) on 16 vCPUs, summing to 54 s.", "r²SCAN+SOC single point with band energies (14 atoms, 60 k-points, bands at 11 k-points): 2.0 min on 16 vCPUs (Intel Xeon).", "Together these used 1.9 vCPU-hours."]}}